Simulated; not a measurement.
{"formula": "BeH2Br2", "space_group": "C2/c", "property": "orbital make-up of the electronic states", "method": {"name": "r²SCAN+rVV10, with Löwdin's projections of the states", "program": "our DFT code", "known_error": "In our tests on 61 crystals, our DFT code and VASP agreed within 0.05 eV on a centre and 1 point on a share nine times in ten, but another choice of orbitals often changes a share by 10 to 60% of itself, and typically moves a centre by 0.1 eV, or by 0.3 for an early metal's d and 0.7 for a metal's p."}, "notes": ["Our DFT code projects the states on free atoms' orbitals, made orthogonal by Löwdin's method, and our own script averages over energy, so counts and shares are approximate.", "A shell's centre is the mean energy of the middle 80% of its filled states, over all its element's atoms, and its marks are the means around their 10% and 90% points. Its count includes its share of the bonds, so a formally empty shell has one too.", "Energies are from the valence-band top, and states are counted down to −12 eV, or −17 for Br 4p. A shell may have gaps between its marks, so its centre is a mean and needn't be a level. Weight in a distant band can pull a mark far out, and the centre too.", "The shares of the highest filled and the lowest empty state are means over any states that are degenerate with them. Those within 0.3 eV can differ, since a flatter band nearby can outweigh that state.", "These states are calculated without spin–orbit coupling, which would split Br 4p.", "The remaining notes are on the crystal's structure and ground state.", "The crystal's structure is within 0.1 Å of space group P4_2/mmc.", "The gap in r²SCAN+rVV10 is typically 20 to 30% too narrow, by our tests."], "caution": "Some of these results are doubtful; see the notes after them.", "structure": {"cell": {"a": 5.033, "b": 5.032, "c": 14.566, "beta": 90.08}, "sites": [["Be", "4e", 0, 0.0009, 0.25], ["H", "8f", 0.1983, 0.3024, 0.9975], ["Br", "8f", 0.2496, 0.249, 0.6601]], "relaxed_in": "r²SCAN+rVV10", "starting_structure": "a calculated one from the Alexandria database"}, "values": {"filled_shells": {"H 1s": {"electrons_per_atom": 1.0, "centre_eV": -4.17, "lower_mark_eV": -4.7, "upper_mark_eV": -3.2}, "Br 4p": {"electrons_per_atom": 5.2, "centre_eV": -2.12, "lower_mark_eV": -4.2, "upper_mark_eV": -0.5}}, "shares_within_0.3_eV_of_the_valence_band_top_percent": {"Br 4p": 99, "the rest": 1}, "shares_within_0.3_eV_of_the_conduction_band_bottom_percent": {"Br 4p": 1, "H 1s": 1, "the rest": 97}, "shares_of_the_highest_filled_state_percent": {"Br 4p": 100}, "shares_of_the_lowest_empty_state_percent": {"H 1s": 2, "Br 4p": 1, "the rest": 98}}, "ground_state": {"method": "r²SCAN+rVV10", "program": "our DFT code", "energy_above_hull_meV_per_atom": 19, "magnetic_order": "none"}, "notes_on_the_results": {"notes": ["The rest of the states lies in shells that aren't named, such as most elements' outer s, or in no orbital, as between the atoms. At the conduction-band bottom it is so large that the named shells are a poor description."]}, "run_times": {"this_property": ["Our DFT code, r²SCAN+rVV10 single point with density of states (10 atoms, 147 k-points, 1,024-point k-mesh for the density of states): 18 s on 16 vCPUs (Intel Xeon)."]}}